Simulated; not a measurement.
{"formula": "CrBrCl", "space_group": "Cm", "property": "magnetic ground state among collinear orders", "method": {"name": "r²SCAN+U+rVV10 (U = 1 eV on Cr)", "program": "dft", "known_error": "On oxides and halides with a U in our tests, it told rightly whether a magnet has a net moment or is an antiferromagnet in 158 of 184, missed measured ordered moments by 0.3 μB on average, and gave an order to 10 of 11 that really have none. Its competing phases and elements may have used any of our builds. Put on one zero, their energies agreed within 0.13 meV per atom in nine of ten, but about one magnetic run in fifty ended in another state."}, "notes": ["The moments are spins alone, and a site's is that within a sphere whose radius is about 0.4 of its atom's shortest bond.", "In our tests on five chlorides and bromides, the gap in r²SCAN with a U was up to 1.5 eV too narrow."], "caution": "Some of these results are doubtful; see the notes after them.", "structure": {"cell": {"a": 6.982, "b": 3.539, "c": 6.004, "beta": 94.3}, "sites": [["Cr", "2a", 0, 0, 0], ["Br", "2a", 0.346, 0, 0.743], ["Cl", "2a", 0.6426, 0, 0.2287]], "relaxed_in": "r²SCAN+U+rVV10 (U = 1 eV on Cr)", "starting_structure": "a calculated one from the Alexandria database"}, "values": {"magnetic_order": "antiferromagnetic", "kind_of_order_is_decided_in_this_method": true, "net_moment_μB_per_formula_unit": 0.0, "site_moments_μB": {"Cr": [3.46, -3.46]}, "list_of_orders": [{"order": "the ground state's order (spins opposed in all of the Cr–Cr pairs at 3.56 Å, none at 5.97 Å, half at 6.92 Å and all at 6.96 Å)", "energy_meV_per_magnetic_atom": -10.3}, {"order": "spins opposed in half of the Cr–Cr pairs at 3.56 Å, half at 5.97 Å, 3/4 at 6.92 Å and half at 6.96 Å", "energy_meV_per_magnetic_atom": -10.3}, {"order": "spins opposed in all of the Cr–Cr pairs at 3.56 Å, all at 5.97 Å, half at 6.92 Å and none at 6.96 Å", "energy_meV_per_magnetic_atom": -10.2}, {"order": "spins opposed in all of the Cr–Cr pairs at 3.56 Å, half at 5.97 Å, half at 6.92 Å and half at 6.96 Å", "energy_meV_per_magnetic_atom": -10.2}, {"order": "parallel spins", "energy_meV_per_magnetic_atom": 0}]}, "ground_state": {"method": "r²SCAN+U+rVV10", "program": "dft", "energy_above_hull_meV_per_atom": 7}, "notes_on_the_results": {"notes": ["By their coarse meshes of k-points, the list's energies can be several meV off.", "Spins are opposed in all of the Cr–Cr pairs at 3.54 Å and in half at 3.91 Å. The spins form alternating (110) layers, 3.2 Å apart.", "This is the lowest state found from 16 collinear starts. The list's distances and energies, per Cr, are from rougher runs with fewer k-points, on the structure relaxed from parallel spins. With the two compared states relaxed and with the full k-points, this state lies 11.7 meV per Cr below parallel spins. The list leaves out further states, from −10.1 up.", "In its magnetic order, a distortion strains the crystal by up to 0.5%, which is averaged out in the structure that is given.", "The electrons with a U may settle in several states, and this is the lowest that a search found in this cell."]}}